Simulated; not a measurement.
{"formula": "Co(OH)2", "space_group": "C2/m", "property": "band gap", "method": {"name": "HSE06, without phonons or spin–orbit coupling", "program": "dft", "known_error": "In our tests on 44 magnetic insulators of 3d metals, HSE06 missed the measured gap, mostly an edge of absorption, by 0.7 eV on average, and was usually too wide."}, "notes": ["Whether the gap is direct is judged in the zone of the magnetic cell, which is twice as large as the crystal's primitive cell and folds its bands.", "Excitations within a partly filled d shell can absorb light far below this gap.", "The remaining notes are on the crystal's structure and ground state.", "r²SCAN+U+rVV10 can choose the wrong magnetic order, or give one to a crystal that really has none."], "values": {"band_gap_eV": 4.11, "gap_type": "direct", "least_direct_gap_eV": 4.11, "sizes_of_the_largest_moments_within_atomic_spheres_μB": {"Co": 2.65}}, "structure": {"cell": {"a": 5.472, "b": 3.15, "c": 5.116, "beta": 112.54}, "sites": [["Co", "2a", 0, 0, 0], ["O", "4i", 0.259, 0, 0.7773], ["H", "4i", 0.1918, 0, 0.5736]], "relaxed_in": "r²SCAN+U+rVV10 (U = 2.3 eV on Co)", "starting_structure": "a calculated one from the Materials Project"}, "ground_state": {"method": "r²SCAN+U+rVV10", "program": "dft", "energy_above_hull_meV_per_atom": 12, "band_gap_eV": 2.97, "magnetic_order": "antiferromagnetic"}, "notes_on_the_results": {"notes": ["The remaining notes are on the crystal's structure and ground state.", "The crystal lies 12 meV per atom above another structure of this formula, in space group C2/m too but with its atoms arranged differently."]}, "run_times": {"this_property": ["HSE06 single point with band energies (10 atoms, 98 k-points, bands at 5 k-points, spin-polarised): 13 s on 16 vCPUs (Intel Xeon)."]}}